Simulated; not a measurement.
{"molecule": "In(PH3)", "what": "The cross section and rate for the ionisation of (phosphine)indium by electrons, with its polarisability, in the gas", "formula": "H3InP", "ligands": {"PH3": "phosphine"}, "about": "Each species is calculated as one molecule in vacuum, in its lowest form found. Molecules are chosen to fill series, and some have never been made.", "series": ["The ions of M(PH3), in the gas", "The ions of InL (L neutral), in the gas", "The ions of InHₙ(PH3), in the gas", "The ions of InMeₙ(PH3), in the gas", "The ions of InClₙ(PH3), in the gas"], "method": {"structure": "The lowest form found of the neutral, a doublet, from starts that the learned potential OrbMol-v2 proposed. It was relaxed in ωB97X-D3(BJ), in PySCF.", "cross_section": "The binary-encounter-Bethe (BEB) model of Kim and Rudd (Phys. Rev. A 50, 3954), a formula with no fitted constant, on the binding and kinetic energies of Hartree–Fock orbitals from PySCF 2.15.1. Those are in def2-TZVP. The level with the largest share (100%) of the orbital that ωB97X-D3(BJ)'s ion lacks is moved to ωB97M-V's vertical ionisation energy, as is any that lies above that, and the others keep Hartree–Fock's energies, which are often too deep. The rates depend strongly on those levels, so they're rougher than the peak. It's the total over all the ions that a collision gives, but leaves out excitation followed by autoionisation. Orbitals of like energies are listed together. Atoms beyond Ne have that basis uncontracted, and SBKJC core potentials, after Huo and Kim (Chem. Phys. Lett. 319, 576). Ionisation from those cores is left out.", "on_G₀W₀'s_levels": "The same sum, on ωB97X-D3(BJ)'s orbitals in that basis, with their binding energies from PySCF's G₀W₀ (density-fitted, by analytic continuation), and with no level moved. Each estimates a band of the photoelectron spectrum, without spin–orbit coupling, though beyond about 20 eV a real band often breaks up into satellites. Levels that DFT puts deeper than 40 eV only keep DFT's energies, and are marked so. A level's make-up is Löwdin's, in the free atoms' orbitals. Each spin has levels of its own, which only roughly stand for the ion's multiplets.", "dipole_and_polarisability": "ωB97M-V without its VV10 term, in PySCF, with all electrons in x2c-TZVPPall and diffuse functions. The polarisability is the electronic part alone, from the dipole in small static fields."}, "checks_against_measurements": ["On 13 measured peak cross sections of main-group molecules (etchants, CO2 and halides of Si, Ga, Ge and Sn), BEB on Hartree–Fock's levels is off by a mean of 1.54 Å² (20.6%), and it misses the limits that were set beforehand (20% in values, 50% in their differences, and 85% of those with the right sign). Its mean signed error is -9.8%, and its largest is 3.71 Å². Its differences between related molecules are 38% off, and 10 of the 11 that are clearly not zero have the right sign. On those 13, BEB on G₀W₀'s levels is off by 22.7%, and misses the limits too. On 7 more (alcohols, oxides of nitrogen and C2H2), which are too few to judge, the two are off by 12.5% and 20.6%, or 16.1% and 19.5% with a rough value for SiMe4.", "The rates, and the cross sections away from the peak, aren't checked.", "On 240 measured photoelectron bands up to 20 eV, of 50 small closed-shell molecules with no metal (matched in order), G₀W₀ is off by a mean of 0.24 eV (1.6%) and at most 1.0 eV, which passes the limit of 3% that was set beforehand. On 58 measured first bands of closed shells, many with heavy atoms, G₀W₀ is off by a mean of 0.15 eV (1.3%) and at most 0.5 eV, which passes the limit of 3% that was set beforehand. Radicals' aren't checked.", "On 16 measured polarisabilities (of hydrides, halides, three metallocenes and OsO4), ωB97M-V is off by a mean of 0.31 Å³ (3.6%), which passes the limit of 6% that was set beforehand, as do its trends. It had no case like this one, so this counts as unchecked."], "vertical_ionisation_energy_eV": {"ωB97M-V": 5.27, "PBE0-D3(BJ)": 5.33, "r²SCAN-D4": 5.43, "B2GP-PLYP-D3(BJ)": 5.22, "CCSD(T)": 5.27}, "Hartree–Fock_orbitals_[binding_eV,kinetic_eV,electrons]": [[5.2, 10.7, 1, "moved to the ionisation energy"], [8.4, 16.8, 1], [9.2, 16.9, 1], [12.6, 14.9, 1], [13.2, 14.3, 1], [15.2, 16.6, 4], [24.2, 11.4, 2], [26.9, 122.6, 10], [96.4, 89.6, 6], [143.8, 59.8, 2]], "BEB_cross_section_Å²": {"8 eV": 1.52, "10 eV": 2.64, "12 eV": 3.68, "15 eV": 5.01, "20 eV": 7.08, "30 eV": 9.25, "50 eV": 10.5, "70 eV": 10.3, "100 eV": 9.47, "200 eV": 7.13, "500 eV": 4.13, "1000 eV": 2.51}, "its_peak": {"eV": 54, "Å²": 10.5}, "BEB_rate_coefficient_for_Maxwellian_electrons_m³_per_s": {"kT = 2 eV": {"value": 3.5e-15, "with_the_methods'_highest_and_lowest_ionisation_energies": [3.1e-15, 3.6e-15]}, "kT = 3 eV": {"value": 1.2e-14, "with_the_methods'_highest_and_lowest_ionisation_energies": [1.1e-14, 1.2e-14]}, "kT = 5 eV": {"value": 3.9e-14, "with_the_methods'_highest_and_lowest_ionisation_energies": [3.7e-14, 3.9e-14]}, "kT = 10 eV": {"value": 1.2e-13, "with_the_methods'_highest_and_lowest_ionisation_energies": [1.1e-13, 1.2e-13]}}, "on_G₀W₀'s_levels": {"G₀W₀_levels_[binding_eV,kinetic_eV,electrons,make-up]": [[5.2, 11.9, 1, "86% In 5p"], [9.0, 18.3, 1, "62% In 5s, 20% P 3p"], [9.4, 18.1, 1, "53% In 5s, 26% P 3p"], [12.1, 15.4, 1, "51% P 3p, 33% In 5s"], [12.4, 15.2, 1, "44% P 3p, 41% In 5s"], [14.3, 16.5, 4, "49% H 1s, 46% P 3p"], [21.4, 15.9, 2, "54% P 3s, 35% H 1s"], [23.5, 120.3, 10, "99% In 4d"], [84.2, 89.9, 6, "100% In 4p", "DFT's"], [127.4, 60.5, 2, "100% In 4s", "DFT's"]], "BEB_cross_section_Å²": {"8 eV": 1.55, "10 eV": 2.51, "12 eV": 3.49, "15 eV": 4.96, "20 eV": 7.15, "30 eV": 9.65, "50 eV": 11.1, "70 eV": 10.9, "100 eV": 10.1, "200 eV": 7.62, "500 eV": 4.43, "1000 eV": 2.69}, "its_peak": {"eV": 54, "Å²": 11.1}, "BEB_rate_coefficient_for_Maxwellian_electrons_m³_per_s": {"kT = 2 eV": 3.5e-15, "kT = 3 eV": 1.2e-14, "kT = 5 eV": 3.9e-14, "kT = 10 eV": 1.2e-13}, "agreement": "Its first level, at 5.17 eV, is 1% below ωB97M-V's vertical ionisation energy without its spin–orbit shift. Its peak is 5% above that on Hartree–Fock's levels, and its rate at kT = 3 eV is 1% below theirs."}, "in_ωB97M-V": {"dipole_moment_D": 1.97, "mean_polarisability_Å³": 16.2}, "atoms_in_ωB97X-D3(BJ)_Å": "In 0.000 0.000 0.000; P -0.476 0.507 -2.756; H -1.862 0.747 -2.644; H -0.562 -0.397 -3.841; H -0.184 1.647 -3.542", "run_times": ["ωB97X-D3(BJ) relaxations of a neutral species, with its vibrations, and its single points in four functionals and with spin–orbit coupling, and its ions at that structure, its Hartree–Fock orbitals and its dipole in small fields, in PySCF (5 atoms): 288 s on 4 vCPUs (AMD EPYC).", "ωB97X-D3(BJ) single points of a neutral and its cation, with the neutral's Hartree–Fock orbitals and G0W0 levels, in PySCF (5 atoms): 25 s on 4 vCPUs (AMD EPYC)."]}